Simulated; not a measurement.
{"formula": "SrLuCuSe3", "space_group": "Cmcm", "property": "Bader charges", "method": {"name": "r²SCAN, with Bader's analysis of the density", "program": "our DFT code", "known_error": "In our tests on over 100 crystals, our DFT code's and VASP's mean charges of an element differed by 0.01 e in the median, and by about 0.3 e at most, in perchlorates, where our DFT code's match a calculation with all the electrons."}, "notes": ["A Bader charge is not an oxidation state: in a salt it's usually smaller, and in an alloy it also counts how the atoms share the space.", "Our own script averages the atoms' charges, and gives any maximum of the density on a bond between two like atoms of a non-metal or metalloid to those atoms.", "The remaining notes are on the crystal's structure and ground state.", "r²SCAN puts Cu's and Ag's filled d levels too high, so such a compound's gap is typically 0.6 to 1.1 eV too narrow, and can close."], "values": {"mean_charges_e": {"Sr": 1.53, "Lu": 1.91, "Cu": 0.29, "Se": -1.24}, "mean_basin_volumes_Å3": {"Sr": 19.3, "Lu": 14.2, "Cu": 14.2, "Se": 31.6}}, "structure": {"cell": {"a": 4.045, "b": 13.523, "c": 10.428}, "sites": [["Sr", "4c", 0, 0.2486, 0.25], ["Lu", "4a", 0, 0, 0], ["Cu", "4c", 0, 0.5288, 0.25], ["Se", "4c", 0, 0.923, 0.25], ["Se", "8f", 0, 0.3633, 0.563]], "relaxed_in": "r²SCAN", "starting_structure": "a calculated one from the Materials Project"}, "ground_state": {"method": "r²SCAN", "program": "our DFT code", "energy_above_hull_meV_per_atom": 0, "magnetic_order": "none"}, "run_times": {"this_property": ["Our DFT code, r²SCAN single point with Bader charges (12 atoms, 144 k-points): 42 s on 4 vCPUs (AMD EPYC)."]}}